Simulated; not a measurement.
{"formula": "Zn2(O2)F4", "space_group": "Cm", "property": "magnetic ground state among collinear orders", "method": {"name": "r²SCAN+rVV10", "program": "dft", "known_error": "On insulators without a U in our tests, it told rightly whether a magnet has a net moment or is an antiferromagnet in 124 of 135, missed measured ordered moments by 0.4 μB on average, and gave an order to 9 of 22 that really have none. Its competing phases and elements may have used any of our builds. Put on one zero, their energies agreed within 0.13 meV per atom in nine of ten, but about one magnetic run in fifty ended in another state."}, "notes": ["The moments are spins alone, and a site's is that within a sphere whose radius is about 0.4 of its atom's shortest bond.", "A label such as O1 counts that element's sites, in the structure's order.", "Where the moments lie on non-metals, the gap in r²SCAN+rVV10 can be far narrower than a hybrid functional's."], "caution": "Some of these results are doubtful; see the notes after them.", "values": {"magnetic_order": "antiferromagnetic", "kind_of_order_is_decided_in_this_method": true, "net_moment_μB_per_formula_unit": 0.0, "site_moments_μB": {"O1": [0.57, -0.57], "O2": [0.57, -0.57]}, "list_of_orders": [{"order": "spins opposed in half of the O1–O2 pairs at 2.96 Å, 2/3 of the O1–O1 pairs at 3.13 Å, none of the O1–O2 pairs at 5.08 Å and half at 10.91 Å", "energy_meV_per_magnetic_atom": -10.7}, {"order": "the ground state's order (spins opposed in half of the O1–O2 pairs at 2.96 Å, 2/3 of the O1–O1 pairs at 3.13 Å, all of the O1–O2 pairs at 5.08 Å and half at 10.91 Å)", "energy_meV_per_magnetic_atom": -10.7}, {"order": "parallel spins", "energy_meV_per_magnetic_atom": 0}]}, "structure": {"cell": {"a": 5.405, "b": 3.111, "c": 12.147, "beta": 97.93}, "sites": [["Zn", "2a", 0, 0, 0], ["Zn", "2a", 0.2264, 0, 0.6577], ["O", "2a", 0.4181, 0, 0.2794], ["O", "2a", 0.4827, 0, 0.3781], ["F", "2a", 0.3085, 0, 0.9202], ["F", "2a", 0.5843, 0, 0.7371], ["F", "2a", 0.6915, 0, 0.0799], ["F", "2a", 0.8682, 0, 0.5775]], "relaxed_in": "r²SCAN+rVV10", "starting_structure": "a calculated one from the Alexandria database"}, "ground_state": {"method": "r²SCAN+rVV10", "program": "dft", "energy_above_hull_meV_per_atom": 73}, "notes_on_the_results": {"notes": ["By their coarse meshes of k-points, the list's energies can be several meV off.", "Spins are parallel out to 1.20 Å, and opposed in 2/3 of the O1–O1 pairs at 3.12 Å and in 2/3 of the O2–O2 pairs at 3.12 Å. The spins form alternating (110) layers, 2.7 Å apart.", "This is the lowest state found from 14 collinear starts. The list's distances and energies, per O, are from rougher runs with fewer k-points, on the structure relaxed from parallel spins. With the two compared states relaxed and with the full k-points, this state lies 16.4 meV per O below parallel spins. The list leaves out further states, from 0.0 up.", "In its magnetic order, a distortion strains the crystal by up to 0.4% and shifts atoms by up to 0.08 Å, which is averaged out in the structure that is given."]}}